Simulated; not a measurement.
{"formula": "SrAg5Al7", "space_group": "Imm2", "property": "orbital make-up of the electronic states", "method": {"name": "r²SCAN, with Löwdin's projections of the states", "program": "our DFT code", "known_error": "In our tests on 61 crystals, our DFT code and VASP agreed within 0.05 eV on a centre and 1 point on a share nine times in ten, but another choice of orbitals often changes a share by 10 to 60% of itself, and typically moves a centre by 0.1 eV, or by 0.3 for an early metal's d and 0.7 for a metal's p."}, "notes": ["Our DFT code projects the states on free atoms' orbitals, made orthogonal by Löwdin's method, and our own script averages over energy, so counts and shares are approximate.", "A shell's centre is the mean energy of the middle 80% of its filled states, over all its element's atoms, and its marks are the means around their 10% and 90% points. Its count includes its share of the bonds, so a formally empty shell has one too.", "Energies are from the Fermi level, and states are counted down to −12 eV, or −17 for Al 3p. A shell may have gaps between its marks, so its centre is a mean and needn't be a level. Weight in a distant band can pull a mark far out, and the centre too.", "Densities of states are of both spins, and are converged to about 5%, except beside narrow peaks and in dips. Those at the Fermi level are averaged over about 0.1 eV, so beside a steep edge they take in its tail.", "The rest of the states lies in shells that aren't named, such as most elements' outer s, or in no orbital, as between the atoms. Most metals' empty p shells aren't projected on, so their neighbours' counts and shares take in part of that weight.", "The empty d shell of Sr is projected on for the shares, and not for the counts.", "The d shell of Sr is wide enough to take in part of the neighbours' states, so its weight at the Fermi level can be too high."], "values": {"filled_shells": {"Ag 4d": {"electrons_per_atom": 9.7, "centre_eV": -5.89, "lower_mark_eV": -7.1, "upper_mark_eV": -4.5}, "Al 3p": {"electrons_per_atom": 2.4, "centre_eV": -3.65, "lower_mark_eV": -7.7, "upper_mark_eV": -0.8}}, "states_at_the_fermi_level_per_eV_per_atom": 0.24, "mean_states_per_eV_per_atom_in_ranges_from_the_fermi_level": {"−1.5 to 0 eV": 0.31, "−0.3 to 0 eV": 0.24, "0 to 0.3 eV": 0.24, "0 to 1.5 eV": 0.28}, "shares_at_the_fermi_level_percent": {"Al 3p": 53, "Sr 4d": 14, "Ag 4d": 8, "the rest": 26}, "states_at_the_fermi_level_per_eV_per_atom_of_its_element": {"Sr 4d": 0.43, "Ag 4d": 0.047, "Al 3p": 0.23}}, "structure": {"cell": {"a": 5.511, "b": 9.302, "c": 9.183}, "sites": [["Sr", "2a", 0, 0, 0], ["Ag", "2b", 0, 0.5, 0.2895], ["Ag", "8e", 0.2485, 0.2575, 0.7479], ["Al", "2a", 0, 0, 0.3572], ["Al", "2a", 0, 0, 0.6448], ["Al", "2b", 0, 0.5, 0.7354], ["Al", "4d", 0, 0.2742, 0.4965], ["Al", "4d", 0, 0.3564, 0.0083]], "relaxed_in": "r²SCAN", "starting_structure": "a calculated one from the Alexandria database"}, "ground_state": {"method": "r²SCAN", "program": "our DFT code", "energy_above_hull_meV_per_atom": 11, "magnetic_order": "none"}, "notes_on_the_results": {"notes": ["Within 1.5 eV of the Fermi level the density of states, per eV and atom and averaged over about 0.1 eV, is highest (0.47) at −1.45 eV. Within 1.5 eV of the Fermi level it is lowest (0.21) at +0.60 eV."]}, "run_times": {"this_property": ["Our DFT code, r²SCAN single point with density of states, 2 runs (13 atoms, 8×8×8 k-mesh, 14×14×14 k-mesh for the density of states): 88 s to 1.8 min each on 16 vCPUs (AMD EPYC).", "Of these, the runs added for the analysis of the shells (methods run: r²SCAN) used 29 vCPU-minutes.", "Of these, the runs added for the analysis of the Fermi level (methods run: r²SCAN) used 23 vCPU-minutes.", "A calculation may also rest on runs that weren't added for it."]}}